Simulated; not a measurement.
{"formula": "SrCoZn2Ga", "space_group": "P4/mmm", "property": "relaxed structure and formation energy", "method": {"name": "r²SCAN", "program": "dft", "known_error": "On magnetic metals in our tests, it missed measured formation enthalpies by 0.08 eV per atom and volumes by 2% on average. Its competing phases and elements may have used any of our builds. Put on one zero, their energies agreed within 0.13 meV per atom in nine of ten, but about one magnetic run in fifty ended in another state."}, "notes": ["A learned potential took the relaxation's first steps, and DFT finished it. No distortion of lower symmetry was looked for, except any that an order of spins or orbitals brings, so the crystal may be unstable against one.", "The hull is built from a list of measured and predicted phases of these elements, in the same method. Most of those were relaxed by a learned potential and then loosely by DFT, which in a few left the potential's cell as it was.", "In our tests the cohesive energies of 22 transition metals missed by 0.4 eV per atom on average, and a compound carries its elements' errors in proportion.", "The states at the Fermi level are averaged over about 0.1 eV.", "Our list of phases has no other structure of this formula, so none was compared.", "r²SCAN puts the magnetic metals Cr, Fe and Co too low in energy beside many of their compounds, so one that has been made can seem unstable, most of all where that element is among its competing phases. In our tests, the formation energies of CoSb, Co₂P, Zr₂Co, HfCo₂, FeGe, FeSi and Cr₃Si lay about 0.1 to 0.2 eV per atom above measured ones, but those of Pt's alloys with Cr or Fe (CrPt₃, FePt, FePt₃ and Fe₃Pt) lay about as far below.", "r²SCAN can give a metal moments that are too large, or that the real one lacks, and can choose the wrong order."], "values": {"formation_energy_eV_per_atom": -0.208, "energy_above_hull_meV_per_atom": 102, "cohesive_energy_eV_per_atom": 2.67, "band_gap_eV": 0.0, "states_at_fermi_level_per_eV_per_atom": 0.32, "unenhanced_sommerfeld_coefficient_mJ_per_K2_per_mol_of_atoms": 0.75, "density_g_per_cm3": 5.82, "volume_Å3_per_atom": 19.79, "magnetic_order": "antiferromagnetic", "kind_of_order_is_decided_in_this_method": true, "net_moment_μB_per_formula_unit": 0.0, "dimensions_of_bonding": 3, "is_polar": false, "nearest_neighbours_Å": {"Co–Ga": 2.27, "Co–Zn": 2.34, "Sr–Zn": 3.26}, "neighbours": {"Sr": "8 Zn at 3.26 Å and 4 Ga at 3.30 Å [cuboctahedron]", "Co": "2 Ga at 2.27 Å and 4 Zn at 2.34 Å", "Zn": "2 Co at 2.34 Å (180° apart), 4 Sr at 3.26 Å and 4 Ga at 3.26 Å", "Ga": "2 Co at 2.27 Å (180° apart), 8 Zn at 3.26 Å and 4 Sr at 3.30 Å"}, "shortest_distances_of_other_pairs_Å": {"Zn–Zn": 3.3}, "lowest_mixture_of_other_formulas": [{"formula": "SrZn5", "space_group": "Pnma", "share_of_atoms": 0.4, "formation_energy_eV_per_atom": -0.26, "structure_is_from": "the Materials Project"}, {"formula": "SrGa2", "space_group": "P6/mmm", "share_of_atoms": 0.2, "formation_energy_eV_per_atom": -0.602, "structure_is_from": "the Materials Project"}, {"formula": "SrZnGa", "space_group": "Imm2", "share_of_atoms": 0.2, "formation_energy_eV_per_atom": -0.426, "structure_is_from": "OQMD"}, {"formula": "Co", "share_of_atoms": 0.2}], "energy_above_that_mixture_meV_per_atom": 102}, "structure": {"cell": {"a": 4.67, "c": 4.536}, "sites": [["Sr", "1a", 0, 0, 0], ["Co", "1d", 0.5, 0.5, 0.5], ["Zn", "2e", 0, 0.5, 0.5], ["Ga", "1c", 0.5, 0.5, 0]], "relaxed_in": "r²SCAN", "before_relaxation": {"source": "a calculated one from the Alexandria database", "space_group": "P4/mmm", "cell": {"a": 4.719, "c": 4.573}, "sites": [["Sr", "1a", 0, 0, 0], ["Co", "1d", 0.5, 0.5, 0.5], ["Zn", "2e", 0, 0.5, 0.5], ["Ga", "1c", 0.5, 0.5, 0]]}}, "notes_on_the_results": {"notes": ["The formation energy is relative to fcc Sr (ferromagnetic in r²SCAN, unlike the real metal; the moments lower that metal by about 8 meV per Sr atom), ferromagnetic fcc Co (lower in r²SCAN than its usual form), hcp Zn and α-Ga."]}, "run_times": {"relaxation_and_ground_state": ["The learned potential PET-OMat, first guess at the structure, which DFT may not use (5 atoms): 9 s on 4 vCPUs (Intel Xeon).", "r²SCAN single point, 15 runs: from 5 s (5 atoms, 320 k-points, light settings) to 30 s (10 atoms, 160 k-points, spin-polarised, light settings) on 4 vCPUs, summing to 3.6 min.", "r²SCAN single point (10 atoms, 8×8×8 k-mesh, spin-polarised): 11 s on 16 vCPUs (AMD EPYC).", "r²SCAN relaxation, 3 runs (5 atoms, 360 k-points, spin-polarised, 5 steps): 18 to 28 s each on 4 vCPUs (AMD EPYC), summing to 65 s.", "r²SCAN relaxation, 2 runs (spin-polarised): 11 s (5 atoms, 896 k-points, 3 steps) and 18 s (10 atoms, 8×8×8 k-mesh, 5 steps) on 16 vCPUs (AMD EPYC).", "r²SCAN single point with band energies (10 atoms, 8×8×8 k-mesh, bands at 106 k-points, spin-polarised): 17 s on 16 vCPUs (AMD EPYC).", "Together these used 35 vCPU-minutes."]}}